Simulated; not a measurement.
{"material": "R-3c LaCuO₃(01-12) on P6₃mc MoN(10-10)", "family": "joints between two conductors", "design": {"substrate": "MoN", "film": "LaCuO3", "fit": 1}, "method": "One abrupt interface between two stoichiometric slabs in vacuum, at 0 K, with the film strained to the substrate. Indices are on the axes of each space group's standard setting. Each crystal was relaxed beforehand in r²SCAN+rVV10 in VASP. The learned potential PET-MAD ranked its faces and endings, and with D3 chose the arrangement, and but for magnetic metals and some other magnets set the film's thinning and inner displacements and each slab's far face, which DFT holds as they are. r²SCAN+rVV10 in our DFT code (PAW, 480 eV, dipole correction) relaxed up to 6 Å on each side of the interface, and the same atoms of each slab alone, for up to three pairs of endings. The values are those of the pair with the highest work of separation less the cost of its two cuts, which is the potential's less what the bare slabs gain in DFT.", "check_against_measurements": {"summary": "The works were compared with published values for 30 pairs. The 6 pairs of solid elements, whose values rest on estimated surface energies, were 0.27 J/m² off (root mean square), but the 24 of a metal on a carbide, nitride or boride, mostly measured as liquid drops and then raised by 28% (the median by which the solid metals' calculated surface energies exceed their liquids' measured surface tensions), were 1.3 J/m² too high on average, and their differences hardly beat predicting none (1.15 against 1.26 J/m²). The work functions of 41 faces, nearly all of elements, were 0.31 eV off, and 0.11 eV too low on average. Works between other compounds, and the distance, are unchecked. About a fifth of the library was added after this comparison: most of its magnets, ordered alloys and semimetals, every crystal of over 24 atoms, and those with Pr, Nd or a noble gas.", "properties": {"work of separation": {"bar": "missed, with an error in a change of 1.18 J/m², against a bar of 0.45 and 1.44 for predicting no change", "least_change_taken_as_resolved": "1.45 J/m²"}, "contact potential": {"bar": "missed, with an error in a change of 0.41 eV, against a bar of 0.30 and 0.82 for predicting no change", "least_change_taken_as_resolved": "0.45 eV"}}}, "warnings": ["Nothing tests how far the two crystals would react in time, or whether this interface could be grown. Other faces, endings or oxygen contents can give very different values."], "caution": "Some of these results are doubtful; see the notes after them.", "substrate": {"formula": "MoN", "space_group": "P6_3mc", "lattice_lengths_A": [5.733, 5.733, 5.637], "face": "(10-10)", "cells_in_the_ending": 1, "outer_planes_before_relaxing": "N₂, Mo₄ at 0.8 Å, N₂ at 1.7 Å, N₂ at 2.5 Å", "on_the_relaxed_bare_face": "each element's outermost atom lies at a depth of 0.0 Å for N and 0.8 Å for Mo", "bare_work_function_eV": 4.41}, "film": {"formula": "LaCuO3", "space_group": "R-3c", "lattice_lengths_A": [5.47, 5.47, 13.144], "face": "(01-12)", "cells_in_the_ending": 1, "outer_planes_before_relaxing": "Cu₂O₂, O₂ at 0.4 Å, La₂O₂ at 2.1 Å", "on_the_relaxed_bare_face": "each element's outermost atom lies at a depth of 0.0 Å for Cu, 0.1 Å for O and 1.6 Å for La", "note": "The lattice lengths are the unstrained crystal's, and the bare levels the strained film's.", "bare_work_function_eV": 6.54}, "fit": "1 cell of LaCuO₃(01-12) on 1 of MoN(10-10), with [01-1-1] along [0001], in 32.3 Å² and 78 atoms; the film is strained by +4.8% and +4.4% in the plane and −3.4% along its normal", "values": {"work_of_separation_J_per_m2": 4.58, "shortest_distance_across_A": 1.84, "contact_potential_eV": 2.13}, "standard_errors": {}, "definitions": {"work_of_separation_J_per_m2": "The energy to part the interface into two relaxed slabs, with the film still strained.", "shortest_distance_across_A": "The shortest distance between an atom of the substrate and one of the film.", "contact_potential_eV": "The film's work function less the substrate's, on the bare faces that join."}, "search": ["the learned potential PET-MAD, with D3's dispersion, relaxed 64 placings of 4 pairs of endings, and has a work of separation of 4.72 J/m² for this one", "MoN ends, before relaxing and in one cell of its face, in N₂, Mo₄ at 0.8 Å, N₂ at 1.7 Å, N₂ at 2.5 Å", "LaCuO₃ ends, before relaxing and in one cell of its face, in Cu₂O₂, O₂ at 0.4 Å, La₂O₂ at 2.1 Å"], "other_endings": ["in the same DFT with MoN ending in another arrangement of the same planes, which ranks 0.26 J/m² behind: contact potential +1.74 eV and work of separation 4.31 J/m², with a bare work function of 4.80 eV for MoN and O–Mo nearest across (its joined cell's furthest atom, of O, moved 1.49 Å; less sure, for a rearranged joined cell, a rearranged bare slab and the start of a reaction or of mixing)", "in the same DFT with LaCuO₃ ending in La₂O₂, Cu₂O₂ at 1.8 Å, O₂ at 2.1 Å, which ranks 0.77 J/m² behind: contact potential −1.48 eV and work of separation 3.82 J/m², with a bare work function of 2.93 eV for LaCuO₃ and O–Mo nearest across (its joined cell's furthest atom, of O, moved 2.82 Å; less sure, for a rearranged joined cell and the start of a reaction or of mixing)"], "bonding": "shortest distance across 1.84 Å (O–Mo, the film's atom first); contacts within 1.17 times their covalent radii and 0.7 Å of both atoms' shortest: O–Mo 12.4 per nm² at 1.84–2.02 Å, Cu–N 6.2 per nm² at 1.97 Å", "structure": {"cell_A": [[5.637, 0.0, 0.0], [0.0, 5.733, 0.0], [0.0, 0.0, 38.4]], "symbols": "N N Mo Mo Mo Mo N N N N Mo Mo Mo Mo N N N N Mo Mo Mo Mo N N N N Mo Mo Mo Mo N N N N Mo Mo Mo Mo N N N N Mo Mo Mo Mo N N La La O O O O Cu Cu O O La La O O O O Cu Cu O O La La O O O O Cu Cu O O", "substrate_atoms": 48, "positions_from_the_learned_potential_A": [[4.21, 1.42, 6.77], [4.21, 4.3, 6.77], [2.94, 5.73, 7.48], [2.89, 2.86, 7.56], [5.54, 2.87, 7.51], [5.58, 5.73, 7.56], [1.4, 1.43, 7.99], [1.41, 4.3, 7.99], [4.28, 2.86, 9.09], [4.15, 5.73, 9.08], [0.03, 4.37, 9.81], [0.03, 1.35, 9.81], [2.78, 1.51, 9.87], [2.79, 4.21, 9.87], [1.3, 2.86, 10.68], [1.45, 5.73, 10.68], [4.26, 4.3, 11.5], [4.26, 1.43, 11.5], [2.83, 2.87, 12.22], [2.79, 0.0, 12.36], [5.61, 0.0, 12.36], [0.01, 2.87, 12.49], [1.46, 4.3, 13.18], [1.46, 1.43, 13.18], [4.27, 5.73, 14.01], [4.1, 2.87, 14.01], [0.01, 1.55, 14.77], [0.01, 4.18, 14.77], [2.83, 4.42, 14.91], [2.83, 1.32, 14.91], [1.28, 5.73, 15.65], [1.48, 2.87, 15.66], [4.31, 1.41, 16.5], [4.23, 4.27, 16.49], [2.81, 0.04, 17.23], [2.84, 2.75, 17.35], [0.01, 2.93, 17.34], [5.62, 5.65, 17.42], [1.38, 1.41, 18.05], [1.49, 4.28, 18.12], [4.29, 2.9, 19.01], [4.12, 5.64, 19.0], [0.07, 4.4, 19.8], [5.64, 1.29, 19.72], [2.81, 1.52, 19.76], [2.81, 4.13, 19.91], [1.28, 2.75, 20.43], [1.54, 0.07, 20.41], [3.04, 2.97, 31.29], [0.22, 5.54, 31.29], [2.66, 5.28, 31.62], [5.48, 3.23, 31.63], [1.52, 1.74, 29.99], [4.34, 1.02, 29.98], [2.82, 5.7, 29.69], [0.0, 2.8, 29.69], [4.1, 3.89, 29.42], [1.29, 4.6, 29.43], [5.56, 5.73, 27.68], [2.74, 2.77, 27.68], [0.08, 2.41, 27.85], [2.88, 0.37, 27.85], [4.25, 4.35, 26.11], [1.45, 4.11, 25.98], [5.61, 2.79, 25.9], [2.77, 5.69, 25.92], [1.28, 1.23, 25.75], [4.13, 1.51, 25.73], [2.87, 2.9, 24.15], [5.45, 5.64, 24.11], [3.01, 5.39, 23.95], [5.36, 3.17, 23.92], [1.36, 1.42, 22.87], [4.22, 1.4, 21.17], [2.31, 5.71, 22.24], [0.43, 2.87, 22.21], [3.01, 4.04, 21.74], [5.39, 4.5, 21.68]], "relaxed_positions_A": [[4.21, 1.42, 6.77], [4.21, 4.3, 6.77], [2.94, 5.73, 7.48], [2.89, 2.86, 7.56], [5.54, 2.87, 7.51], [5.58, 5.73, 7.56], [1.4, 1.43, 7.99], [1.41, 4.3, 7.99], [4.28, 2.86, 9.09], [4.15, 5.73, 9.08], [0.03, 4.37, 9.81], [0.03, 1.35, 9.81], [2.78, 1.51, 9.87], [2.79, 4.21, 9.87], [1.3, 2.86, 10.68], [1.45, 5.73, 10.68], [4.26, 4.3, 11.5], [4.26, 1.43, 11.5], [2.83, 2.87, 12.22], [2.79, 0.0, 12.36], [5.61, 0.0, 12.36], [0.01, 2.87, 12.49], [1.46, 4.3, 13.18], [1.46, 1.43, 13.18], [4.27, 5.73, 14.01], [4.1, 2.87, 14.01], [0.01, 1.55, 14.77], [0.01, 4.18, 14.77], [2.83, 4.42, 14.91], [2.83, 1.32, 14.91], [1.29, 5.73, 15.66], [1.47, 2.86, 15.66], [4.31, 1.41, 16.5], [4.21, 4.27, 16.48], [2.82, 0.03, 17.21], [2.81, 2.75, 17.33], [0.0, 2.97, 17.27], [5.63, 5.63, 17.44], [1.35, 1.41, 18.07], [1.48, 4.28, 18.17], [4.32, 2.89, 18.99], [4.11, 5.63, 19.01], [0.07, 4.4, 19.82], [5.63, 1.22, 19.75], [2.82, 1.55, 19.72], [2.81, 4.08, 19.89], [1.27, 2.74, 20.44], [1.55, 0.06, 20.43], [3.06, 2.97, 31.35], [0.24, 5.55, 31.35], [2.68, 5.29, 31.68], [5.5, 3.24, 31.68], [1.54, 1.75, 30.05], [4.37, 1.03, 30.04], [2.84, 5.71, 29.75], [0.02, 2.81, 29.75], [4.13, 3.9, 29.48], [1.31, 4.61, 29.48], [5.59, 5.73, 27.73], [2.76, 2.78, 27.74], [0.1, 2.41, 27.9], [2.9, 0.37, 27.9], [4.29, 4.28, 26.16], [1.48, 4.19, 26.0], [5.62, 2.8, 25.94], [2.79, 5.7, 25.94], [1.27, 1.31, 25.79], [4.12, 1.44, 25.76], [2.86, 2.88, 24.19], [5.5, 5.65, 24.16], [3.04, 5.38, 23.95], [5.35, 3.15, 23.93], [1.38, 1.41, 22.89], [4.23, 1.4, 21.17], [2.35, 5.71, 22.23], [0.43, 2.84, 22.22], [3.04, 4.05, 21.72], [5.42, 4.5, 21.7]], "largest_force_eV_per_A": 0.049}, "notes_on_the_results": {"warnings": ["The joined cell has rearranged, moving an atom of O in LaCuO₃ by 1.5 Å, and another search could end elsewhere.", "The crystals have begun to react or mix, and the values include that. These atoms have lost at least half of their shortest bonds to their own crystal, and are bonded to the other: 3 O of LaCuO₃ (from Cu to Mo)."]}, "run_times": ["structure search with the learned potential PET-MAD and D3 (78 atoms): 391 s on 16 vCPUs (AMD EPYC).", "r²SCAN+rVV10 relaxation of a slab in our DFT code, 7 runs (30 to 78 atoms): 46 to 356 s each on 16 vCPUs (AMD EPYC).", "r²SCAN+rVV10 single point of a slab in our DFT code, 7 runs (30 to 78 atoms): 33 to 176 s each on 16 vCPUs (AMD EPYC)."]}